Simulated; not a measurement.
{"material": "amorphous Nb₀.₉Zr₀.₁O₂.₄₅ on 4H-SiC", "family": "amorphous insulators on GaN and silicon carbide", "design": {"channel": "4H-SiC", "host": "Nb", "guest": "Zr", "share": 0.1, "nitrogen": 0}, "what": "one periodic stack of amorphous Nb₀.₉Zr₀.₁O₂.₄₅ and 4H-SiC(0001), with two interfaces", "formula": "Nb24Zr3C120H24O78Si120", "method": "Quenched from the melt with the learned potential PET-MAD, and partly relaxed in r²SCAN with the channel's inner planes held. The barriers use this stack's line-up, HSE06 edges for the channel, and dielectric-dependent PBE0 edges for the vibrating glass. The channel is two mirrored halves, whose backs are capped with hydrogen and face each other across a gap.", "check_against_measurements": {"summary": "Barriers for holes were compared with 18 photoemission values from three groups, mostly of simple oxides on GaN. A change of insulator within one group's values was 0.63 eV off, against 1.03 eV for predicting no change, but among the metal oxides alone it was hardly better than predicting no change. Barriers for electrons failed the same check (1.6 eV off, no better than no change), and oxynitrides, the interface's own dipole and the other properties are unchecked.", "properties": {"barrier for holes": {"bar": "missed, with an error in a change of 0.63 eV, where 0.5 was allowed and predicting no change gives 1.03", "least_change_taken_as_resolved": "0.65 eV"}}, "failed": {"barrier for electrons": "an error in a change of 1.63 eV, against a bar of 0.50 and 1.60 for predicting no change"}}, "known_limit": "Against 12 measured cases on GaN and SiC, ten of this method's conduction edges were within about 0.8 eV, as often high as low. MgO's was about 3 eV too low, and that of an oxide of Al and Ti 1.5 eV too high. So a change in the barrier for electrons between insulators was no better than predicting none.", "caveats": ["By our own rule, a cell is partly crystallised if its cations' strongest Bragg peak is over half a perfect crystal's. Glassy ones have 0.15 to 0.4 of it, and some lie between.", "The hybrid's gaps of these glasses can miss those of real films by about 2 eV either way. Silica's is 9.9 eV against a measured 8.9 (Afanas'ev and Stesmans, 2000), and MgO's barriers on GaN are 2.3 eV for holes and 0.1 for electrons, against a measured 1.2 and 2.8 (Supardan and colleagues, 2019)."], "quench_ps": 13.8, "partly_crystallised": false, "strongest_bragg_peak_of_the_cations": 0.354, "barriers_ev": {"electrons": -0.288, "holes": 2.53}, "r2scan_gap_at_one_k_point_ev": 1.462, "largest_force_left_ev_angstrom": 0.064, "structure_from_learned_potential": {"lattice_angstrom": [[9.228, 5.328, 0.0], [-9.228, 5.328, 0.0], [0.0, 0.0, 49.853]], "sites_fractional": [["Si", 0.9997, 0.4992, 0.5491], ["Si", 0.1675, 0.8351, 0.5502], ["Si", 0.001, 0.0011, 0.5486], ["Si", 0.1651, 0.3346, 0.549], ["Si", 0.3333, 0.666, 0.5503], ["Si", 0.3352, 0.1732, 0.5506], ["Si", 0.4978, 0.502, 0.548], ["Si", 0.6658, 0.8327, 0.5498], ["Si", 0.5084, 0.0037, 0.5525], ["Si", 0.661, 0.3377, 0.5515], ["Si", 0.8365, 0.6734, 0.5504], ["Si", 0.8334, 0.1684, 0.5488], ["C", 0.1679, 0.6685, 0.5377], ["C", 0.3373, 0.0033, 0.5395], ["C", 0.167, 0.1687, 0.537], ["C", 0.3311, 0.5012, 0.5364], ["C", 0.4993, 0.8337, 0.5379], ["C", 0.4984, 0.336, 0.5363], ["C", 0.6677, 0.6681, 0.5371], ["C", 0.8322, 0.9993, 0.537], ["C", 0.667, 0.1719, 0.5379], ["C", 0.8325, 0.5025, 0.5386], ["C", 0.0027, 0.8357, 0.5365], ["C", 0.9994, 0.3337, 0.5362], ["Si", 0.1672, 0.6673, 0.4995], ["Si", 0.3345, 0.0007, 0.5003], ["Si", 0.167, 0.1671, 0.4992], ["Si", 0.3327, 0.5003, 0.4989], ["Si", 0.4996, 0.8335, 0.4997], ["Si", 0.4997, 0.3334, 0.4991], ["Si", 0.6672, 0.6671, 0.4992], ["Si", 0.8328, 0.9995, 0.4992], ["Si", 0.6662, 0.1678, 0.4999], ["Si", 0.8327, 0.5001, 0.4999], ["Si", 0.0005, 0.8335, 0.4991], ["Si", 0.9997, 0.3332, 0.4989], ["C", 0.1667, 0.5, 0.4867], ["C", 0.3333, 0.8333, 0.4867], ["C", 0.1667, 1.0, 0.4867], ["C", 0.3333, 0.3333, 0.4867], ["C", 0.5, 0.6667, 0.4867], ["C", 0.5, 0.1667, 0.4867], ["C", 0.6667, 0.5, 0.4867], ["C", 0.8333, 0.8333, 0.4867], ["C", 0.6667, 1.0, 0.4867], ["C", 0.8333, 0.3333, 0.4867], ["C", 0.0, 0.6667, 0.4867], ["C", 0.0, 0.1667, 0.4867], ["Si", 0.1667, 0.5, 0.4487], ["Si", 0.3333, 0.8333, 0.4487], ["Si", 0.1667, 1.0, 0.4487], ["Si", 0.3333, 0.3333, 0.4487], ["Si", 0.5, 0.6667, 0.4487], ["Si", 0.5, 0.1667, 0.4487], ["Si", 0.6667, 0.5, 0.4487], ["Si", 0.8333, 0.8333, 0.4487], ["Si", 0.6667, 1.0, 0.4487], ["Si", 0.8333, 0.3333, 0.4487], ["Si", 0.0, 0.6667, 0.4487], ["Si", 0.0, 0.1667, 0.4487], ["C", 0.1667, 0.6667, 0.436], ["C", 0.3333, 0.0, 0.436], ["C", 0.1667, 0.1667, 0.436], ["C", 0.3333, 0.5, 0.436], ["C", 0.5, 0.8333, 0.436], ["C", 0.5, 0.3333, 0.436], ["C", 0.6667, 0.6667, 0.436], ["C", 0.8333, 0.0, 0.436], ["C", 0.6667, 0.1667, 0.436], ["C", 0.8333, 0.5, 0.436], ["C", 0.0, 0.8333, 0.436], ["C", 0.0, 0.3333, 0.436], ["Si", 0.1667, 0.6667, 0.3982], ["Si", 0.3333, 0.0, 0.3982], ["Si", 0.1667, 0.1667, 0.3982], ["Si", 0.3333, 0.5, 0.3982], ["Si", 0.5, 0.8333, 0.3982], ["Si", 0.5, 0.3333, 0.3982], ["Si", 0.6667, 0.6667, 0.3982], ["Si", 0.8333, 0.0, 0.3982], ["Si", 0.6667, 0.1667, 0.3982], ["Si", 0.8333, 0.5, 0.3982], ["Si", 0.0, 0.8333, 0.3982], ["Si", 0.0, 0.3333, 0.3982], ["C", 1.0, 0.5, 0.3857], ["C", 0.1667, 0.8333, 0.3857], ["C", 0.0, 0.0, 0.3857], ["C", 0.1667, 0.3333, 0.3857], ["C", 0.3333, 0.6667, 0.3857], ["C", 0.3333, 0.1667, 0.3857], ["C", 0.5, 0.5, 0.3857], ["C", 0.6667, 0.8333, 0.3857], ["C", 0.5, 1.0, 0.3857], ["C", 0.6667, 0.3333, 0.3857], ["C", 0.8333, 0.6667, 0.3857], ["C", 0.8333, 0.1667, 0.3857], ["Si", 1.0, 0.5, 0.3477], ["Si", 0.1667, 0.8333, 0.3477], ["Si", 0.0, 0.0, 0.3477], ["Si", 0.1667, 0.3333, 0.3477], ["Si", 0.3333, 0.6667, 0.3477], ["Si", 0.3333, 0.1667, 0.3477], ["Si", 0.5, 0.5, 0.3477], ["Si", 0.6667, 0.8333, 0.3477], ["Si", 0.5, 1.0, 0.3477], ["Si", 0.6667, 0.3333, 0.3477], ["Si", 0.8333, 0.6667, 0.3477], ["Si", 0.8333, 0.1667, 0.3477], ["C", 0.1667, 0.6667, 0.335], ["C", 0.3333, 0.0, 0.335], ["C", 0.1667, 0.1667, 0.335], ["C", 0.3333, 0.5, 0.335], ["C", 0.5, 0.8333, 0.335], ["C", 0.5, 0.3333, 0.335], ["C", 0.6667, 0.6667, 0.335], ["C", 0.8333, 0.0, 0.335], ["C", 0.6667, 0.1667, 0.335], ["C", 0.8333, 0.5, 0.335], ["C", 0.0, 0.8333, 0.335], ["C", 0.0, 0.3333, 0.335], ["H", 0.1667, 0.6667, 0.3136], ["H", 0.3333, 0.0, 0.3136], ["H", 0.1667, 0.1667, 0.3136], ["H", 0.3333, 0.5, 0.3136], ["H", 0.5, 0.8333, 0.3136], ["H", 0.5, 0.3333, 0.3136], ["H", 0.6667, 0.6667, 0.3136], ["H", 0.8333, 0.0, 0.3136], ["H", 0.6667, 0.1667, 0.3136], ["H", 0.8333, 0.5, 0.3136], ["H", 0.0, 0.8333, 0.3136], ["H", 0.0, 0.3333, 0.3136], ["Si", 0.003, 0.5043, 1.0], ["Si", 0.1635, 0.8358, 0.9997], ["Si", 1.0, 0.0016, 0.0001], ["Si", 0.1631, 0.3307, 0.9996], ["Si", 0.3308, 0.6667, 0.9998], ["Si", 0.334, 0.1734, 0.9996], ["Si", 0.4969, 0.5019, 0.0014], ["Si", 0.6602, 0.8306, 0.9987], ["Si", 0.4992, 0.0034, 0.0002], ["Si", 0.6645, 0.3382, 0.0008], ["Si", 0.8361, 0.6729, 0.9989], ["Si", 0.8306, 0.1734, 0.0001], ["C", 0.1675, 0.6707, 0.0127], ["C", 0.3327, 0.0039, 0.0116], ["C", 0.1657, 0.1673, 0.0129], ["C", 0.3291, 0.4997, 0.0128], ["C", 0.4975, 0.8352, 0.0122], ["C", 0.4989, 0.3367, 0.0134], ["C", 0.6668, 0.6685, 0.0123], ["C", 0.8299, 0.0018, 0.0108], ["C", 0.6641, 0.17, 0.0132], ["C", 0.8343, 0.504, 0.0117], ["C", 0.9987, 0.8361, 0.0132], ["C", 0.9994, 0.3353, 0.0125], ["Si", 0.1669, 0.6674, 0.0504], ["Si", 0.3331, 0.0007, 0.05], ["Si", 0.1667, 0.1667, 0.0505], ["Si", 0.3321, 0.4997, 0.0505], ["Si", 0.4996, 0.8336, 0.0502], ["Si", 0.4996, 0.3337, 0.0508], ["Si", 0.6672, 0.6673, 0.0502], ["Si", 0.8325, 0.0001, 0.0497], ["Si", 0.6662, 0.1672, 0.0507], ["Si", 0.8337, 0.5011, 0.0501], ["Si", 0.9997, 0.8336, 0.0505], ["Si", 0.0001, 0.3337, 0.0504], ["C", 0.1667, 0.5, 0.063], ["C", 0.3333, 0.8333, 0.063], ["C", 0.1667, 1.0, 0.063], ["C", 0.3333, 0.3333, 0.063], ["C", 0.5, 0.6667, 0.063], ["C", 0.5, 0.1667, 0.063], ["C", 0.6667, 0.5, 0.063], ["C", 0.8333, 0.8333, 0.063], ["C", 0.6667, 1.0, 0.063], ["C", 0.8333, 0.3333, 0.063], ["C", 0.0, 0.6667, 0.063], ["C", 0.0, 0.1667, 0.063], ["Si", 0.1667, 0.5, 0.101], ["Si", 0.3333, 0.8333, 0.101], ["Si", 0.1667, 1.0, 0.101], ["Si", 0.3333, 0.3333, 0.101], ["Si", 0.5, 0.6667, 0.101], ["Si", 0.5, 0.1667, 0.101], ["Si", 0.6667, 0.5, 0.101], ["Si", 0.8333, 0.8333, 0.101], ["Si", 0.6667, 1.0, 0.101], ["Si", 0.8333, 0.3333, 0.101], ["Si", 0.0, 0.6667, 0.101], ["Si", 0.0, 0.1667, 0.101], ["C", 0.1667, 0.6667, 0.1137], ["C", 0.3333, 0.0, 0.1137], ["C", 0.1667, 0.1667, 0.1137], ["C", 0.3333, 0.5, 0.1137], ["C", 0.5, 0.8333, 0.1137], ["C", 0.5, 0.3333, 0.1137], ["C", 0.6667, 0.6667, 0.1137], ["C", 0.8333, 0.0, 0.1137], ["C", 0.6667, 0.1667, 0.1137], ["C", 0.8333, 0.5, 0.1137], ["C", 0.0, 0.8333, 0.1137], ["C", 0.0, 0.3333, 0.1137], ["Si", 0.1667, 0.6667, 0.1515], ["Si", 0.3333, 0.0, 0.1515], ["Si", 0.1667, 0.1667, 0.1515], ["Si", 0.3333, 0.5, 0.1515], ["Si", 0.5, 0.8333, 0.1515], ["Si", 0.5, 0.3333, 0.1515], ["Si", 0.6667, 0.6667, 0.1515], ["Si", 0.8333, 0.0, 0.1515], ["Si", 0.6667, 0.1667, 0.1515], ["Si", 0.8333, 0.5, 0.1515], ["Si", 0.0, 0.8333, 0.1515], ["Si", 0.0, 0.3333, 0.1515], ["C", 1.0, 0.5, 0.164], ["C", 0.1667, 0.8333, 0.164], ["C", 0.0, 0.0, 0.164], ["C", 0.1667, 0.3333, 0.164], ["C", 0.3333, 0.6667, 0.164], ["C", 0.3333, 0.1667, 0.164], ["C", 0.5, 0.5, 0.164], ["C", 0.6667, 0.8333, 0.164], ["C", 0.5, 1.0, 0.164], ["C", 0.6667, 0.3333, 0.164], ["C", 0.8333, 0.6667, 0.164], ["C", 0.8333, 0.1667, 0.164], ["Si", 1.0, 0.5, 0.202], ["Si", 0.1667, 0.8333, 0.202], ["Si", 0.0, 0.0, 0.202], ["Si", 0.1667, 0.3333, 0.202], ["Si", 0.3333, 0.6667, 0.202], ["Si", 0.3333, 0.1667, 0.202], ["Si", 0.5, 0.5, 0.202], ["Si", 0.6667, 0.8333, 0.202], ["Si", 0.5, 1.0, 0.202], ["Si", 0.6667, 0.3333, 0.202], ["Si", 0.8333, 0.6667, 0.202], ["Si", 0.8333, 0.1667, 0.202], ["C", 0.1667, 0.6667, 0.2147], ["C", 0.3333, 0.0, 0.2147], ["C", 0.1667, 0.1667, 0.2147], ["C", 0.3333, 0.5, 0.2147], ["C", 0.5, 0.8333, 0.2147], ["C", 0.5, 0.3333, 0.2147], ["C", 0.6667, 0.6667, 0.2147], ["C", 0.8333, 0.0, 0.2147], ["C", 0.6667, 0.1667, 0.2147], ["C", 0.8333, 0.5, 0.2147], ["C", 0.0, 0.8333, 0.2147], ["C", 0.0, 0.3333, 0.2147], ["H", 0.1667, 0.6667, 0.2361], ["H", 0.3333, 0.0, 0.2361], ["H", 0.1667, 0.1667, 0.2361], ["H", 0.3333, 0.5, 0.2361], ["H", 0.5, 0.8333, 0.2361], ["H", 0.5, 0.3333, 0.2361], ["H", 0.6667, 0.6667, 0.2361], ["H", 0.8333, 0.0, 0.2361], ["H", 0.6667, 0.1667, 0.2361], ["H", 0.8333, 0.5, 0.2361], ["H", 0.0, 0.8333, 0.2361], ["H", 0.0, 0.3333, 0.2361], ["O", 0.5595, 0.537, 0.923], ["O", 0.5842, 0.8431, 0.6294], ["O", 0.1922, 0.0635, 0.6983], ["O", 0.3308, 0.6559, 0.967], ["Nb", 0.2959, 0.9773, 0.6847], ["O", 0.2784, 0.5757, 0.7154], ["Nb", 0.7105, 0.0217, 0.6089], ["Nb", 0.6559, 0.1655, 0.9448], ["O", 0.8709, 0.8421, 0.9156], ["O", 0.1437, 0.749, 0.7508], ["O", 0.008, 0.691, 0.6983], ["O", 0.6577, 0.827, 0.583], ["O", 0.1504, 0.307, 0.9669], ["O", 0.3125, 0.2926, 0.9219], ["O", 0.814, 0.1922, 0.9676], ["O", 0.8548, 0.7052, 0.5827], ["Nb", 0.0054, 0.8165, 0.9394], ["Nb", 0.1345, 0.1632, 0.9397], ["Nb", 0.4618, 0.5469, 0.7274], ["Zr", 0.2697, 0.496, 0.6742], ["O", 0.3314, 0.582, 0.6334], ["O", 0.5137, 0.0194, 0.9665], ["O", 0.3262, 0.6145, 0.9201], ["O", 0.6994, 0.0673, 0.7978], ["Nb", 0.494, 0.0588, 0.8003], ["O", 0.1199, 0.0097, 0.6256], ["Nb", 0.1436, 0.9019, 0.7701], ["Nb", 0.1351, 0.5729, 0.9353], ["O", 0.4722, 0.5494, 0.6906], ["O", 0.0192, 0.5111, 0.9677], ["Nb", 0.7777, 0.7664, 0.7969], ["O", 0.3397, 0.1991, 0.583], ["O", 0.605, 0.514, 0.7413], ["Nb", 0.1363, 0.6387, 0.7184], ["Nb", 0.9987, 0.6418, 0.6615], ["O", 0.817, 0.8642, 0.8289], ["O", 0.1589, 0.3366, 0.5819], ["O", 0.459, 0.9301, 0.7716], ["O", 0.7102, 0.089, 0.9178], ["O", 0.6036, 0.81, 0.9146], ["O", 0.8798, 0.0458, 0.6234], ["O", 0.1495, 0.0024, 0.9269], ["O", 0.9242, 0.7309, 0.6374], ["O", 0.7104, 0.0564, 0.7399], ["Nb", 0.6819, 0.4269, 0.7695], ["O", 0.9806, 0.1278, 0.9178], ["O", 0.543, 0.0057, 0.5844], ["O", 0.7651, 0.9844, 0.8697], ["O", 0.5245, 0.7321, 0.7435], ["O", 0.49, 0.5097, 0.5809], ["Nb", 0.6719, 0.2575, 0.6599], ["O", 0.331, 0.6485, 0.5839], ["O", 0.035, 0.4184, 0.9175], ["O", 0.8368, 0.1566, 0.5813], ["O", 0.0893, 0.6164, 0.6282], ["O", 0.8632, 0.509, 0.775], ["O", 0.4932, 0.1261, 0.6778], ["O", 0.7815, 0.2293, 0.6905], ["Nb", 0.4889, 0.356, 0.9398], ["O", 0.5778, 0.2587, 0.7936], ["Zr", 0.6756, 0.9459, 0.83], ["O", 0.6932, 0.3008, 0.7401], ["O", 0.8547, 0.6931, 0.9662], ["O", 0.0736, 0.3453, 0.6308], ["O", 0.1775, 0.2994, 0.6875], ["O", 0.0571, 0.6934, 0.9217], ["O", 0.1546, 0.8292, 0.5836], ["O", 0.0105, 0.0011, 0.5816], ["O", 0.3034, 0.8524, 0.7085], ["O", 0.5678, 0.2521, 0.9225], ["O", 0.3071, 0.3537, 0.7378], ["O", 0.7977, 0.8856, 0.7672], ["Nb", 0.0166, 0.8405, 0.6064], ["O", 0.5029, 0.9859, 0.8337], ["O", 0.0141, 0.4919, 0.5814], ["O", 0.565, 0.3102, 0.6371], ["O", 0.4891, 0.5001, 0.9685], ["O", 0.1503, 0.8336, 0.9675], ["O", 0.6328, 0.3476, 0.5835], ["O", 0.3101, 0.3049, 0.6265], ["Nb", 0.6254, 0.9043, 0.7641], ["O", 0.1955, 0.852, 0.6582], ["O", 0.3417, 0.1986, 0.9669], ["O", 0.6491, 0.3345, 0.9678], ["Nb", 0.1455, 0.5078, 0.6093], ["O", 0.978, 0.8095, 0.7902], ["O", 0.0105, 0.0028, 0.9672], ["Nb", 0.495, 0.6642, 0.9394], ["Nb", 0.1524, 0.1934, 0.7207], ["O", 0.7038, 0.1553, 0.6344], ["O", 0.1303, 0.5714, 0.6775], ["Nb", 0.792, 0.9646, 0.905], ["O", 0.5915, 0.7903, 0.8012], ["O", 0.6644, 0.5663, 0.795], ["O", 0.289, 0.0021, 0.796], ["O", 0.139, 0.0429, 0.7494], ["O", 0.6325, 0.8056, 0.9665], ["O", 0.9887, 0.4529, 0.7287], ["O", 0.5746, 0.562, 0.6261], ["Nb", 0.5062, 0.6698, 0.6107], ["Nb", 0.4824, 0.3569, 0.6083], ["O", 0.9849, 0.1911, 0.729], ["Zr", 0.0989, 0.1776, 0.6122], ["Nb", 0.8255, 0.2533, 0.7259], ["O", 0.826, 0.4583, 0.662]]}, "structure_after_r2scan": {"lattice_angstrom": [[9.228, 5.328, 0.0], [-9.228, 5.328, 0.0], [0.0, 0.0, 49.853]], "sites_fractional": [["Si", 0.0016, 0.4967, 0.5487], ["Si", 0.168, 0.8318, 0.5501], ["Si", 0.0026, 0.9981, 0.5486], ["Si", 0.1653, 0.3314, 0.5484], ["Si", 0.3345, 0.664, 0.5497], ["Si", 0.335, 0.1715, 0.5512], ["Si", 0.4985, 0.4997, 0.5481], ["Si", 0.6671, 0.8308, 0.549], ["Si", 0.5098, 0.0013, 0.5526], ["Si", 0.6621, 0.3347, 0.551], ["Si", 0.837, 0.6707, 0.5502], ["Si", 0.8348, 0.1667, 0.5483], ["C", 0.1689, 0.6667, 0.5375], ["C", 0.338, 0.0018, 0.5402], ["C", 0.1678, 0.1662, 0.537], ["C", 0.3318, 0.4987, 0.5364], ["C", 0.5002, 0.8319, 0.5377], ["C", 0.4987, 0.3335, 0.5366], ["C", 0.6683, 0.6658, 0.537], ["C", 0.8341, 0.9976, 0.5369], ["C", 0.6677, 0.1698, 0.5378], ["C", 0.8337, 0.5003, 0.5387], ["C", 0.0033, 0.833, 0.5364], ["C", 0.0003, 0.3316, 0.5358], ["Si", 0.1674, 0.667, 0.4993], ["Si", 0.3346, 0.0007, 0.5004], ["Si", 0.1672, 0.1666, 0.4991], ["Si", 0.3328, 0.4997, 0.4988], ["Si", 0.4996, 0.8331, 0.4995], ["Si", 0.4994, 0.3328, 0.4991], ["Si", 0.6672, 0.6666, 0.4991], ["Si", 0.8333, 0.9992, 0.499], ["Si", 0.6662, 0.1673, 0.4997], ["Si", 0.8329, 0.4997, 0.4998], ["Si", 0.0006, 0.8331, 0.499], ["Si", 0.9999, 0.3328, 0.4986], ["C", 0.1667, 0.5, 0.4867], ["C", 0.3333, 0.8333, 0.4867], ["C", 0.1667, 1.0, 0.4867], ["C", 0.3333, 0.3333, 0.4867], ["C", 0.5, 0.6667, 0.4867], ["C", 0.5, 0.1667, 0.4867], ["C", 0.6667, 0.5, 0.4867], ["C", 0.8333, 0.8333, 0.4867], ["C", 0.6667, 1.0, 0.4867], ["C", 0.8333, 0.3333, 0.4867], ["C", 0.0, 0.6667, 0.4867], ["C", 0.0, 0.1667, 0.4867], ["Si", 0.1667, 0.5, 0.4487], ["Si", 0.3333, 0.8333, 0.4487], ["Si", 0.1667, 1.0, 0.4487], ["Si", 0.3333, 0.3333, 0.4487], ["Si", 0.5, 0.6667, 0.4487], ["Si", 0.5, 0.1667, 0.4487], ["Si", 0.6667, 0.5, 0.4487], ["Si", 0.8333, 0.8333, 0.4487], ["Si", 0.6667, 1.0, 0.4487], ["Si", 0.8333, 0.3333, 0.4487], ["Si", 0.0, 0.6667, 0.4487], ["Si", 0.0, 0.1667, 0.4487], ["C", 0.1667, 0.6667, 0.436], ["C", 0.3333, 0.0, 0.436], ["C", 0.1667, 0.1667, 0.436], ["C", 0.3333, 0.5, 0.436], ["C", 0.5, 0.8333, 0.436], ["C", 0.5, 0.3333, 0.436], ["C", 0.6667, 0.6667, 0.436], ["C", 0.8333, 0.0, 0.436], ["C", 0.6667, 0.1667, 0.436], ["C", 0.8333, 0.5, 0.436], ["C", 0.0, 0.8333, 0.436], ["C", 0.0, 0.3333, 0.436], ["Si", 0.1667, 0.6667, 0.3982], ["Si", 0.3333, 0.0, 0.3982], ["Si", 0.1667, 0.1667, 0.3982], ["Si", 0.3333, 0.5, 0.3982], ["Si", 0.5, 0.8333, 0.3982], ["Si", 0.5, 0.3333, 0.3982], ["Si", 0.6667, 0.6667, 0.3982], ["Si", 0.8333, 0.0, 0.3982], ["Si", 0.6667, 0.1667, 0.3982], ["Si", 0.8333, 0.5, 0.3982], ["Si", 0.0, 0.8333, 0.3982], ["Si", 0.0, 0.3333, 0.3982], ["C", 1.0, 0.5, 0.3857], ["C", 0.1667, 0.8333, 0.3857], ["C", 0.0, 0.0, 0.3857], ["C", 0.1667, 0.3333, 0.3857], ["C", 0.3333, 0.6667, 0.3857], ["C", 0.3333, 0.1667, 0.3857], ["C", 0.5, 0.5, 0.3857], ["C", 0.6667, 0.8333, 0.3857], ["C", 0.5, 1.0, 0.3857], ["C", 0.6667, 0.3333, 0.3857], ["C", 0.8333, 0.6667, 0.3857], ["C", 0.8333, 0.1667, 0.3857], ["Si", 1.0, 0.5, 0.3477], ["Si", 0.1667, 0.8333, 0.3477], ["Si", 0.0, 0.0, 0.3477], ["Si", 0.1667, 0.3333, 0.3477], ["Si", 0.3333, 0.6667, 0.3477], ["Si", 0.3333, 0.1667, 0.3477], ["Si", 0.5, 0.5, 0.3477], ["Si", 0.6667, 0.8333, 0.3477], ["Si", 0.5, 1.0, 0.3477], ["Si", 0.6667, 0.3333, 0.3477], ["Si", 0.8333, 0.6667, 0.3477], ["Si", 0.8333, 0.1667, 0.3477], ["C", 0.1667, 0.6667, 0.335], ["C", 0.3333, 0.0, 0.335], ["C", 0.1667, 0.1667, 0.335], ["C", 0.3333, 0.5, 0.335], ["C", 0.5, 0.8333, 0.335], ["C", 0.5, 0.3333, 0.335], ["C", 0.6667, 0.6667, 0.335], ["C", 0.8333, 0.0, 0.335], ["C", 0.6667, 0.1667, 0.335], ["C", 0.8333, 0.5, 0.335], ["C", 0.0, 0.8333, 0.335], ["C", 0.0, 0.3333, 0.335], ["H", 0.1667, 0.6667, 0.3136], ["H", 0.3333, 0.0, 0.3136], ["H", 0.1667, 0.1667, 0.3136], ["H", 0.3333, 0.5, 0.3136], ["H", 0.5, 0.8333, 0.3136], ["H", 0.5, 0.3333, 0.3136], ["H", 0.6667, 0.6667, 0.3136], ["H", 0.8333, 0.0, 0.3136], ["H", 0.6667, 0.1667, 0.3136], ["H", 0.8333, 0.5, 0.3136], ["H", 0.0, 0.8333, 0.3136], ["H", 0.0, 0.3333, 0.3136], ["Si", 0.0027, 0.5016, 0.0001], ["Si", 0.1643, 0.8337, 0.0003], ["Si", 0.0001, 0.9991, 0.0001], ["Si", 0.1626, 0.3282, 0.9996], ["Si", 0.331, 0.6646, 0.9998], ["Si", 0.3332, 0.1704, 0.9998], ["Si", 0.4966, 0.4989, 0.0014], ["Si", 0.6597, 0.8276, 0.9987], ["Si", 0.4993, 0.0006, 0.0003], ["Si", 0.6639, 0.335, 0.0006], ["Si", 0.8363, 0.6705, 0.999], ["Si", 0.8306, 0.171, 0.0001], ["C", 0.1673, 0.6683, 0.0127], ["C", 0.3331, 0.0019, 0.0117], ["C", 0.1655, 0.1653, 0.0129], ["C", 0.3292, 0.4976, 0.0126], ["C", 0.4976, 0.8331, 0.0122], ["C", 0.4987, 0.3342, 0.0133], ["C", 0.6667, 0.6661, 0.0121], ["C", 0.8298, 0.9994, 0.0105], ["C", 0.664, 0.1677, 0.0131], ["C", 0.8337, 0.5013, 0.0116], ["C", 0.999, 0.8341, 0.0133], ["C", 0.9992, 0.3332, 0.0125], ["Si", 0.167, 0.667, 0.0504], ["Si", 0.3333, 0.0004, 0.0501], ["Si", 0.1666, 0.1664, 0.0505], ["Si", 0.332, 0.4992, 0.0504], ["Si", 0.4995, 0.8332, 0.0502], ["Si", 0.4996, 0.3333, 0.0508], ["Si", 0.6672, 0.6667, 0.0502], ["Si", 0.8324, 0.9996, 0.0497], ["Si", 0.6661, 0.1668, 0.0507], ["Si", 0.8334, 0.5004, 0.05], ["Si", 0.9996, 0.8333, 0.0506], ["Si", 0.0, 0.3332, 0.0504], ["C", 0.1667, 0.5, 0.063], ["C", 0.3333, 0.8333, 0.063], ["C", 0.1667, 1.0, 0.063], ["C", 0.3333, 0.3333, 0.063], ["C", 0.5, 0.6667, 0.063], ["C", 0.5, 0.1667, 0.063], ["C", 0.6667, 0.5, 0.063], ["C", 0.8333, 0.8333, 0.063], ["C", 0.6667, 1.0, 0.063], ["C", 0.8333, 0.3333, 0.063], ["C", 0.0, 0.6667, 0.063], ["C", 0.0, 0.1667, 0.063], ["Si", 0.1667, 0.5, 0.101], ["Si", 0.3333, 0.8333, 0.101], ["Si", 0.1667, 1.0, 0.101], ["Si", 0.3333, 0.3333, 0.101], ["Si", 0.5, 0.6667, 0.101], ["Si", 0.5, 0.1667, 0.101], ["Si", 0.6667, 0.5, 0.101], ["Si", 0.8333, 0.8333, 0.101], ["Si", 0.6667, 1.0, 0.101], ["Si", 0.8333, 0.3333, 0.101], ["Si", 0.0, 0.6667, 0.101], ["Si", 0.0, 0.1667, 0.101], ["C", 0.1667, 0.6667, 0.1137], ["C", 0.3333, 0.0, 0.1137], ["C", 0.1667, 0.1667, 0.1137], ["C", 0.3333, 0.5, 0.1137], ["C", 0.5, 0.8333, 0.1137], ["C", 0.5, 0.3333, 0.1137], ["C", 0.6667, 0.6667, 0.1137], ["C", 0.8333, 0.0, 0.1137], ["C", 0.6667, 0.1667, 0.1137], ["C", 0.8333, 0.5, 0.1137], ["C", 0.0, 0.8333, 0.1137], ["C", 0.0, 0.3333, 0.1137], ["Si", 0.1667, 0.6667, 0.1515], ["Si", 0.3333, 0.0, 0.1515], ["Si", 0.1667, 0.1667, 0.1515], ["Si", 0.3333, 0.5, 0.1515], ["Si", 0.5, 0.8333, 0.1515], ["Si", 0.5, 0.3333, 0.1515], ["Si", 0.6667, 0.6667, 0.1515], ["Si", 0.8333, 0.0, 0.1515], ["Si", 0.6667, 0.1667, 0.1515], ["Si", 0.8333, 0.5, 0.1515], ["Si", 0.0, 0.8333, 0.1515], ["Si", 0.0, 0.3333, 0.1515], ["C", 1.0, 0.5, 0.164], ["C", 0.1667, 0.8333, 0.164], ["C", 0.0, 0.0, 0.164], ["C", 0.1667, 0.3333, 0.164], ["C", 0.3333, 0.6667, 0.164], ["C", 0.3333, 0.1667, 0.164], ["C", 0.5, 0.5, 0.164], ["C", 0.6667, 0.8333, 0.164], ["C", 0.5, 1.0, 0.164], ["C", 0.6667, 0.3333, 0.164], ["C", 0.8333, 0.6667, 0.164], ["C", 0.8333, 0.1667, 0.164], ["Si", 1.0, 0.5, 0.202], ["Si", 0.1667, 0.8333, 0.202], ["Si", 0.0, 0.0, 0.202], ["Si", 0.1667, 0.3333, 0.202], ["Si", 0.3333, 0.6667, 0.202], ["Si", 0.3333, 0.1667, 0.202], ["Si", 0.5, 0.5, 0.202], ["Si", 0.6667, 0.8333, 0.202], ["Si", 0.5, 1.0, 0.202], ["Si", 0.6667, 0.3333, 0.202], ["Si", 0.8333, 0.6667, 0.202], ["Si", 0.8333, 0.1667, 0.202], ["C", 0.1667, 0.6667, 0.2147], ["C", 0.3333, 0.0, 0.2147], ["C", 0.1667, 0.1667, 0.2147], ["C", 0.3333, 0.5, 0.2147], ["C", 0.5, 0.8333, 0.2147], ["C", 0.5, 0.3333, 0.2147], ["C", 0.6667, 0.6667, 0.2147], ["C", 0.8333, 0.0, 0.2147], ["C", 0.6667, 0.1667, 0.2147], ["C", 0.8333, 0.5, 0.2147], ["C", 0.0, 0.8333, 0.2147], ["C", 0.0, 0.3333, 0.2147], ["H", 0.1667, 0.6667, 0.2361], ["H", 0.3333, 0.0, 0.2361], ["H", 0.1667, 0.1667, 0.2361], ["H", 0.3333, 0.5, 0.2361], ["H", 0.5, 0.8333, 0.2361], ["H", 0.5, 0.3333, 0.2361], ["H", 0.6667, 0.6667, 0.2361], ["H", 0.8333, 0.0, 0.2361], ["H", 0.6667, 0.1667, 0.2361], ["H", 0.8333, 0.5, 0.2361], ["H", 0.0, 0.8333, 0.2361], ["H", 0.0, 0.3333, 0.2361], ["O", 0.5652, 0.5265, 0.9235], ["O", 0.5919, 0.8395, 0.6293], ["O", 0.207, 0.0154, 0.6957], ["O", 0.3316, 0.6535, 0.9669], ["Nb", 0.3144, 0.934, 0.6825], ["O", 0.2896, 0.519, 0.7104], ["Nb", 0.7198, 0.0166, 0.6075], ["Nb", 0.6568, 0.1553, 0.9447], ["O", 0.8719, 0.8323, 0.916], ["O", 0.1683, 0.7056, 0.7473], ["O", 0.0377, 0.6703, 0.6972], ["O", 0.6633, 0.825, 0.5824], ["O", 0.1492, 0.3034, 0.9668], ["O", 0.3121, 0.2855, 0.922], ["O", 0.8148, 0.1886, 0.9674], ["O", 0.8539, 0.6984, 0.5828], ["Nb", 0.0126, 0.8097, 0.9402], ["Nb", 0.1347, 0.1578, 0.94], ["Nb", 0.4678, 0.4844, 0.7195], ["Zr", 0.2578, 0.4295, 0.6674], ["O", 0.34, 0.5702, 0.631], ["O", 0.5131, 0.0131, 0.9665], ["O", 0.3249, 0.5932, 0.9207], ["O", 0.737, 0.0675, 0.8032], ["Nb", 0.5327, 0.0258, 0.7968], ["O", 0.126, 0.9957, 0.6261], ["Nb", 0.1606, 0.8548, 0.7667], ["Nb", 0.1364, 0.5619, 0.9359], ["O", 0.4664, 0.4736, 0.6831], ["O", 0.019, 0.506, 0.9677], ["Nb", 0.7959, 0.732, 0.7931], ["O", 0.3361, 0.1987, 0.5841], ["O", 0.6114, 0.4525, 0.7341], ["Nb", 0.1565, 0.5926, 0.7148], ["Nb", 0.0111, 0.6183, 0.6607], ["O", 0.8205, 0.8145, 0.8265], ["O", 0.1598, 0.3299, 0.5818], ["O", 0.5199, 0.9153, 0.7671], ["O", 0.7059, 0.0683, 0.9186], ["O", 0.6025, 0.7943, 0.9141], ["O", 0.8904, 0.0407, 0.6213], ["O", 0.1493, 0.9954, 0.9268], ["O", 0.938, 0.7138, 0.6374], ["O", 0.7275, 0.0003, 0.7311], ["Nb", 0.6936, 0.3859, 0.7653], ["O", 0.9784, 0.1152, 0.9178], ["O", 0.5474, 0.0017, 0.5843], ["O", 0.7737, 0.961, 0.8683], ["O", 0.5399, 0.6751, 0.7349], ["O", 0.4912, 0.505, 0.581], ["Nb", 0.6798, 0.2422, 0.6596], ["O", 0.3343, 0.6458, 0.5835], ["O", 0.0326, 0.4075, 0.9181], ["O", 0.8401, 0.1565, 0.5806], ["O", 0.0878, 0.585, 0.6273], ["O", 0.8764, 0.4747, 0.7696], ["O", 0.5062, 0.0989, 0.6764], ["O", 0.7976, 0.2006, 0.6868], ["Nb", 0.4903, 0.3451, 0.94], ["O", 0.5939, 0.2258, 0.7905], ["Zr", 0.6958, 0.9156, 0.8293], ["O", 0.7117, 0.2477, 0.7387], ["O", 0.8574, 0.6893, 0.9663], ["O", 0.0977, 0.3348, 0.6319], ["O", 0.1655, 0.2374, 0.6841], ["O", 0.0633, 0.6869, 0.9221], ["O", 0.1546, 0.8191, 0.5836], ["O", 0.0188, 0.9945, 0.5815], ["O", 0.3313, 0.8064, 0.7042], ["O", 0.5674, 0.2406, 0.9221], ["O", 0.3177, 0.2986, 0.733], ["O", 0.8221, 0.8404, 0.7602], ["Nb", 0.0172, 0.8275, 0.6062], ["O", 0.5031, 0.9152, 0.8279], ["O", 0.0204, 0.4857, 0.5809], ["O", 0.5742, 0.3028, 0.6372], ["O", 0.4867, 0.4923, 0.9684], ["O", 0.1539, 0.8315, 0.9679], ["O", 0.6332, 0.3422, 0.5834], ["O", 0.3234, 0.3053, 0.6289], ["Nb", 0.6464, 0.8439, 0.7545], ["O", 0.2125, 0.8192, 0.6549], ["O", 0.3389, 0.1921, 0.9668], ["O", 0.6462, 0.3265, 0.9675], ["Nb", 0.1559, 0.4928, 0.6069], ["O", 0.9955, 0.7718, 0.788], ["O", 0.0125, 0.9983, 0.9672], ["Nb", 0.496, 0.6528, 0.9401], ["Nb", 0.1576, 0.1399, 0.7176], ["O", 0.7154, 0.1532, 0.6323], ["O", 0.1363, 0.5308, 0.6747], ["Nb", 0.7931, 0.9479, 0.9051], ["O", 0.6281, 0.7773, 0.7933], ["O", 0.6775, 0.5344, 0.7884], ["O", 0.3188, 0.9533, 0.7888], ["O", 0.1494, 0.9922, 0.746], ["O", 0.6315, 0.7987, 0.9664], ["O", 0.0041, 0.4112, 0.7251], ["O", 0.5886, 0.5608, 0.6253], ["Nb", 0.5154, 0.6682, 0.6102], ["Nb", 0.497, 0.3575, 0.6089], ["O", 0.9999, 0.1504, 0.7285], ["Zr", 0.1185, 0.1669, 0.6119], ["Nb", 0.8417, 0.2072, 0.7221], ["O", 0.8305, 0.4428, 0.664]]}, "definitions": "The barrier for holes is the channel's valence edge less the insulator's, and that for electrons is the insulator's conduction edge less the channel's. By our own rule, the glass's valence edge passes over one filled level for every 20 anions, which in oxides usually puts it 0.2 to 0.7 eV under the highest, and with nitrogen can put it further. Its conduction edge passes over up to as many empty levels that are spread over fewer than ten atoms.", "run_times": ["r²SCAN and HSE06 on the channel's crystal (8 atoms): 8 s on 16 vCPUs (Intel Xeon).", "melt, quench and vibrations of the glass with PET-MAD, 6 runs (100 atoms): 1,898 to 2,114 s each on 4 vCPUs (AMD EPYC).", "r²SCAN relaxation of the glass in the DFT code, 6 runs (100 atoms): 199 to 458 s each on 16 vCPUs (AMD EPYC).", "levels of the glass in the DFT code, once with HSE06 and twice with dielectric-dependent PBE0, 6 runs (100 atoms): 321 to 491 s each on 16 vCPUs (AMD EPYC, Intel Xeon).", "melt and quench of the insulator on the channel with PET-MAD, 10 runs (273 atoms): 690 to 1,683 s each on 16 vCPUs (AMD EPYC, Intel Xeon).", "r²SCAN relaxation of the stack in the DFT code, 10 runs (369 atoms): 214 to 602 s each on 16 vCPUs (AMD EPYC, Intel Xeon)."]}